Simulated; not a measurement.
{"title": "P₂(g) → P₂*, on GaAs(001)-β2(2×4)", "sort": "adsorption of a growth species", "process": "epitaxy on GaAs from the vapour, or its doping, pretreatment or contamination", "equation": "P₂(g) → P₂*", "surface": "GaAs(001)-β2(2×4): two As dimers on top and one in a trench. It is clean. In the equation, * marks a group on the surface.", "molecules": ["diphosphorus"], "series": [{"series": "adsorption of a growth species, as the reaction changes (crystal: GaAs; face: (001)-β2(2×4); cover: none)", "what_changes": "the reaction", "here": "P₂(g) → P₂*"}, {"series": "adsorption of a growth species, as the face changes (reaction: P₂(g) → P₂*; crystal: GaAs; cover: none)", "what_changes": "the face", "here": "(001)-β2(2×4)"}, {"series": "adsorption of a growth species, as the crystal changes (reaction: P₂(g) → P₂*; face: (001)-β2(2×4); cover: none)", "what_changes": "the crystal", "here": "GaAs"}], "method": {"slab": "The slab has 7 atomic layers, and was built at the bulk's r²SCAN+rVV10 lattice constants. Its lowest two layers are held, as is the underside's ending of H on three dangling bonds in four. The top's reconstruction and cover were chosen, and weren't tested against others. For this record DFT relaxed all but the 56 held atoms of the slab's 124 (Ga₄₄As₅₆H₂₄), in a periodic cell of 15.97 by 15.97 Å at 90° (2.55 nm²) that is 25 Å high.", "dft": "Plane-wave PAW DFT in our DFT code, with a cutoff of 510 eV (around which the plane waves fade out), the single k-point (0.25, 0.25), Gaussian smearing of 0.02 eV and a dipole correction. Each gas is one molecule in a box, at the same cutoff. Structures were converged on r²SCAN+rVV10's own forces, to 0.03 eV/Å unless a doubt says otherwise, by our optimiser, in which a learned potential only chooses the next point. Each energy is then a single point with a search for lower electronic states, magnetic ones included. The values in HSE06-D3(BJ), rev-vdW-DF2, RPBE and ωB97M-V are such single points on r²SCAN+rVV10's structures, and not those methods' own minima or saddles. RPBE has no dispersion term, so can put a state that dispersion binds, as it does a large adsorbed molecule, far too high.", "search": "Where a state's sites or forms were searched, that was done with the potential PET-MAD (PET-MAD-S 1.6, learned from r²SCAN without spin), with D3(BJ) added. DFT relaxed the lowest few, and its lowest is given, passing over any that were seen to have split or swapped atoms. A lower form may exist. Further starts, with the molecule across two opened dimers, were built by rule. The potential also began with the molecule inside the surface's bonds, and from the forms that like molecules took on like faces."}, "known_errors": ["This sort of step hasn't been checked against measurements. Where 17 of our saddles' energies from the gas were set against experiments, mostly for small molecules on silicon and metals, r²SCAN+rVV10 was off by 0.38 eV on average (70% of their mean size), and too low in 16. On the same structures the error was 0.30 eV (55%) in rev-vdW-DF2, 0.28 eV (51%) in RPBE.", "On our structures, mostly of non-metals, VASP's single points repeated 133 of r²SCAN+rVV10's barriers to 0.008 eV on average (1% of their mean size), and 159 reaction energies to 0.012 eV (1%). A finer k-mesh moved such values by under 0.01 eV on average (under 1%), and by 0.17 eV at most.", "Energies are electronic ones, extrapolated to no smearing, with no zero-point, thermal or entropy terms and no spin–orbit coupling. They hold for this slab and coverage, and the slab's size wasn't varied for this case."], "doubts": ["Some of these results are doubtful; see the notes after them."], "values": [{"quantity": "adsorption energy", "definition": "The energy with the molecule in the lowest place that was found, less that of the surface and the molecule apart, so it's negative where it binds. No path from the gas was calculated.", "eV": {"r²SCAN+rVV10": -1.65, "HSE06-D3(BJ)": -1.95, "rev-vdW-DF2": -1.39, "RPBE": -0.73, "ωB97M-V": -1.29}, "agreement": "The slab's 4 methods with dispersion agree on the sign, and span 0.66 eV, or 40% of r²SCAN+rVV10's value. RPBE, without dispersion, has the same sign as r²SCAN+rVV10."}], "states": {"about": "All of these are r²SCAN+rVV10's, unless a key names another method. An atom's number is its place in the cell, and a bonded neighbour is any atom within about 1.3 times the sum of the covalent radii, which at a saddle can be a mere contact. Bader's charges are left out where their basins were doubtful, and on a slab with covalent bonds between like atoms, where their signs can mislead. Löwdin's are on another scale, and are too positive by the electrons that their orbitals miss, as their mean shows. A slab's gap and edges are those of the whole thin slab at its k-points, surface states and underside included, so they aren't the material's own. Those points omit Γ, so they can overstate even the slab's gap, and serve only to compare states. Where a molecule has no bound empty level, its LUMO is a state of its box. The dipole is the whole cell's, and is positive where its positive end is on top.", "each": [{"state": "the surface", "formula": "Ga₄₄As₅₆H₂₄", "forms_relaxed_by_dft": 1, "loewdin_charges_e": {"mean of all atoms": 0.03}, "gap_eV": {"r²SCAN+rVV10": 1.58, "HSE06-D3(BJ)": 2.01}, "band_edges_from_the_vacuum_eV": {"r²SCAN+rVV10": {"highest_filled": -5.35, "lowest_empty": -3.77}, "HSE06-D3(BJ)": {"highest_filled": -5.57, "lowest_empty": -3.55}}, "dipole_e_Å": -0.85}, {"state": "P₂ in the gas", "formula": "P₂", "bonded_neighbours_Å": {"P1": "P2 1.89", "P2": "P1 1.89"}, "loewdin_charges_e": {"P1": 0.09, "P2": 0.09, "mean of all atoms": 0.09}, "homo_lumo_gap_eV": {"r²SCAN+rVV10": 4.07, "HSE06-D3(BJ)": 4.73}}, {"state": "P₂ on the surface", "formula": "Ga₄₄As₅₆P₂H₂₄", "forms_relaxed_by_dft": 12, "bonded_neighbours_Å": {"P125": "P126 2.31, As7 2.37, As1 2.37", "P126": "P125 2.31, As8 2.37, As2 2.37"}, "loewdin_charges_e": {"P125": 0.05, "P126": 0.05, "mean of all atoms": 0.03}, "gap_eV": {"r²SCAN+rVV10": 1.64, "HSE06-D3(BJ)": 2.09}, "band_edges_from_the_vacuum_eV": {"r²SCAN+rVV10": {"highest_filled": -5.46, "lowest_empty": -3.82}, "HSE06-D3(BJ)": {"highest_filled": -5.69, "lowest_empty": -3.6}}, "dipole_e_Å": -0.98, "positions_Å": "As1 4.26 18.04 15.69; As2 7.89 18.05 15.70; As7 4.25 13.90 15.67; As8 7.89 13.89 15.68; P125 4.92 15.97 16.62; P126 7.23 15.97 16.61"}]}, "notes_on_the_results": {"doubts": ["With the molecule on it, the slab's own As1–As7 and As2–As8 parted, so the adsorption energy includes that opening."]}, "run_times": ["relaxations with the learned potential PET-MAD and D3(BJ), 2 runs (126 atoms): 173 to 230 s each on 8 vCPUs (AMD EPYC, Intel Xeon).", "r²SCAN+rVV10 relaxation in our DFT code, with the learned potential PET-MAD choosing the steps, 13 runs (124 to 126 atoms): 98 to 600 s each on 16 vCPUs (AMD EPYC, Intel Xeon).", "r²SCAN+rVV10 single point in our DFT code, with a search for lower electronic states, 13 runs (124 to 126 atoms): 237 to 1,499 s each on 16 vCPUs (AMD EPYC, Intel Xeon).", "rev-vdW-DF2 single point in our DFT code, with a search for lower electronic states, 2 runs (124 to 126 atoms): 123 to 226 s each on 16 vCPUs (AMD EPYC, Intel Xeon).", "RPBE single point in our DFT code, with a search for lower electronic states, 2 runs (124 to 126 atoms): 115 to 507 s each on 16 vCPUs (AMD EPYC, Intel Xeon).", "HSE06-D3(BJ) single point in our DFT code, with a search for lower electronic states (124 atoms): 35 s on one H200.", "ωB97M-V single point in our DFT code, with a search for lower electronic states (124 atoms): 103 s on one H200.", "r²SCAN+rVV10 relaxation of a molecule in our DFT code, with the learned potential PET-MAD choosing the steps (2 atoms): 28 s on 8 vCPUs (AMD EPYC).", "r²SCAN+rVV10 single point of a molecule in our DFT code, with a search for lower electronic states (2 atoms): 30 s on 8 vCPUs (AMD EPYC).", "rev-vdW-DF2 single point of a molecule in our DFT code, with a search for lower electronic states (2 atoms): 19 s on 8 vCPUs (AMD EPYC).", "RPBE single point of a molecule in our DFT code, with a search for lower electronic states (2 atoms): 9 s on 8 vCPUs (AMD EPYC).", "HSE06-D3(BJ) single point of a molecule in our DFT code, with a search for lower electronic states (2 atoms): 15 s on 8 vCPUs (AMD EPYC).", "ωB97M-V single point of a molecule in our DFT code, with a search for lower electronic states (2 atoms): 36 s on 8 vCPUs (AMD EPYC).", "HSE06-D3(BJ) single point in our DFT code, with a search for lower electronic states (126 atoms): 42 s on one H100.", "ωB97M-V single point in our DFT code, with a search for lower electronic states (126 atoms): 108 s on one H100."]}